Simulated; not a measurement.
{"property": "binding energies and charge levels of a defect pair", "host": "α-quartz SiO₂", "formula": "SiO2", "space_group": "P3_221", "defect": "Mg on a site of Si next to an interstitial H", "symbol": "Mg_Si–H_i", "method": "The defects' values and the gaps are calculated by DFT, and not measured. The main ones are the hybrid HSE06's, with PBE0's and r²SCAN's beside them where those were obtained. The program is the DFT code, a plane-wave PAW code, at 420 eV, with one mean-value k-point in each supercell. In every functional the cell is held at r²SCAN's lattice, and the host's sites and the distances between them are r²SCAN's. At each charge r²SCAN relaxed many starts in the small cell (sites, bonds made or broken, spins and random moves), and the best of those in the main cell. HSE06 then relaxed the best few at the charges that might be stable, with further starts where a carrier might settle on one atom. PBE0, whose gap is wider, relaxed HSE06's lowest states again. Charged cells have Kumagai and Oba's correction (Phys. Rev. B 89, 195205), by our own code, with the static permittivity. Band edges are the perfect crystal's in the same functional, a hybrid's from a coarse mesh plus r²SCAN's change to a fine one, and they aren't shifted to the measured gap. As a check of the size, r²SCAN's lowest structures were relaxed again in the large cell. There is no spin–orbit coupling, dispersion term or vibrational energy. Each run's spin is collinear and fixed. Open shells with no net spin were tried only on dangling bonds in a covalent crystal, or where some moments had turned over by themselves. Holes on separate anions were mostly tried only with parallel spins, so their net spin is undecided.", "known_error": "Against 60 measured levels of pairs, most of them in Si and none a deep one in an oxide, this method's HSE06 missed by 0.09 eV on average and by at most 0.42, so close levels or spins may be in the wrong order, and 14 of the 60 came out metastable or at or beyond a band's edge. Against 18 measured binding energies HSE06 missed by 0.21 eV on average and by at most 0.74, nearly always binding too strongly. Other functionals' values weren't checked against measurements. Levels in wide-gap oxides and nitrides are probably less sure, since they move with the share of exact exchange. The large cell moved about 95% of r²SCAN's levels and bindings by 0.09 eV or less, though it tends to move a layered host's further. Searching 61 defects again, with three times the random moves, found a lower state in HSE06 for 5 of them, by 0.2 to 0.5 eV, and at 7 of 183 stable charges.", "definitions": "The two parts are nearest neighbours of their kinds of site, and an interstitial lies beside its partner or on an atom beside it. A binding energy is the separate parts' energy less the pair's, so it's positive where they attract. At a fixed charge the parts share it in the cheapest way that their counted states allow, which may leave a hole (h⁺) or an electron (e⁻) to the crystal. At a given Fermi level each has its own stable charge, and electrons come and go at that level. A neutral defect is the lowest of its neutral state and its charged ones with their carriers given to the crystal, at the band's edge or self-trapped. Each charge has the lowest sites, shape and spin that were found for it, so a level may join states on unlike sites. Levels are thermodynamic. Stable charges, structures and unlabelled values are HSE06's. A level at or just beyond an edge is of a localised state, and may lie inside the real gap, above all where HSE06's is too narrow. Another functional's values are for the same charges, from its own valence band, and may lie outside its own gap. They're left out where no such state was obtained in it, or its lowest isn't counted. A state isn't counted if a carrier has over 30% of its weight spread on the far half of the atoms, so shallow, hydrogen-like levels are missing, and such a donor or acceptor shows as charged across the gap. Nor is one in which the host breaks down at an extreme charge, by joining its anions with more holes than the parts bring or by further atoms leaving their sites, though most that have a milder charge's shape do count, as do most pairs with v_O at +2. Such states weren't searched in full. A state's energy is its cell's less the perfect cell's, with its electrons exchanged at the valence band's top and no reservoir for its atoms. Its nearest atoms are in Å from its middle. An atom's moment is the spin in its share of the cell, which can be a neighbour's dangling bond's. A small v is a vacancy.", "notes_with_values_in_HSE06_unless_they_name_another_method": ["Some of these results are doubtful; see the notes after them."], "band_gap_eV": {"HSE06": 7.78, "PBE0": 8.55, "r2SCAN": 6.6}, "binding_energies": {"at_fixed_charge": [{"reaction": "Mg_Si(+1) + H_i(+1) → Mg_Si–H_i(+2)", "binding_eV": {"HSE06": 1.07, "r2SCAN": 0.97, "r2SCAN_in_the_large_cell": 1.04}}, {"reaction": "Mg_Si(0) + H_i(+1) → Mg_Si–H_i(+1)", "binding_eV": {"HSE06": 1.83, "PBE0": 1.84, "r2SCAN": 1.45, "r2SCAN_in_the_large_cell": 1.45}}, {"reaction": "Mg_Si(-1) + H_i(+1) → Mg_Si–H_i(0)", "binding_eV": {"HSE06": 2.41, "PBE0": 2.41, "r2SCAN": 2.38, "r2SCAN_in_the_large_cell": 2.35}}, {"reaction": "Mg_Si(-2) + H_i(+1) → Mg_Si–H_i(-1)", "binding_eV": {"HSE06": 3.5, "PBE0": 3.5, "r2SCAN": 3.45, "r2SCAN_in_the_large_cell": 3.44}}, {"reaction": "Mg_Si(-2) + H_i(-1) → Mg_Si–H_i(-3)", "binding_eV": {"HSE06": -1.38, "PBE0": -1.38, "r2SCAN": -1.41, "r2SCAN_in_the_large_cell": -1.46}}], "by_fermi_level_in_HSE06": [{"fermi_level": "the valence band's top", "reaction": "Mg_Si(+1) + H_i(+1) → Mg_Si–H_i(+2)", "doubt": "Undecided, since in HSE06 it would move by -0.7 eV with the rearranged states that aren't counted.", "binding_eV": {"HSE06": 1.07}}, {"fermi_level": "mid-gap", "reaction": "Mg_Si(-2) + H_i(+1) → Mg_Si–H_i(-1)", "binding_eV": {"HSE06": 3.5}}, {"fermi_level": "the conduction band's bottom", "reaction": "Mg_Si(-2) + H_i(-1) → Mg_Si–H_i(-3)", "binding_eV": {"HSE06": -1.38}}], "between_neutral_defects_in_HSE06": {"binding_eV": {"HSE06": 5.84}, "with_their_carriers_in_the_crystal": []}}, "stable_charges_in_HSE06": [2, 1, 0, -1, -3], "charge_transition_levels": [{"transition": "(+2/+1)", "above_valence_band_eV": {"HSE06": 0.4, "PBE0": 0.79, "r2SCAN": -0.32, "r2SCAN_in_the_large_cell": -0.27}, "below_conduction_band_in_HSE06_eV": 7.39}, {"transition": "(+1/0)", "above_valence_band_eV": {"HSE06": 1.56, "PBE0": 1.97, "r2SCAN": 0.26, "r2SCAN_in_the_large_cell": 0.29}, "below_conduction_band_in_HSE06_eV": 6.22}, {"transition": "(0/-1)", "above_valence_band_eV": {"HSE06": 1.93, "PBE0": 2.32, "r2SCAN": 1.39, "r2SCAN_in_the_large_cell": 1.35}, "below_conduction_band_in_HSE06_eV": 5.85}, {"transition": "(-1/-3)", "above_valence_band_eV": {"HSE06": 7.56, "PBE0": 7.96, "r2SCAN": 6.63, "r2SCAN_in_the_large_cell": 6.66}, "below_conduction_band_in_HSE06_eV": 0.22}], "levels_of_metastable_charges_between": [{"transition": "(-2/-3)", "above_valence_band_eV": {"HSE06": 6.17, "r2SCAN": 5.43}, "below_conduction_band_in_HSE06_eV": 1.61}], "parts_alone": {"Mg_Si": {"stable_charges_in_HSE06": [1, 0, -1, -2], "charge_transition_levels": [{"transition": "(+1/0)", "above_valence_band_eV": {"HSE06": 1.17, "r2SCAN": 0.16, "r2SCAN_in_the_large_cell": 0.15}, "below_conduction_band_in_HSE06_eV": 6.62}, {"transition": "(0/-1)", "above_valence_band_eV": {"HSE06": 2.14, "PBE0": 2.54, "r2SCAN": 1.19, "r2SCAN_in_the_large_cell": 1.19}, "below_conduction_band_in_HSE06_eV": 5.65}, {"transition": "(-1/-2)", "above_valence_band_eV": {"HSE06": 3.03, "PBE0": 3.41, "r2SCAN": 2.46, "r2SCAN_in_the_large_cell": 2.44}, "below_conduction_band_in_HSE06_eV": 4.76}]}, "H_i": {"stable_charges_in_HSE06": [1, -1], "charge_transition_levels": [{"transition": "(+1/-1)", "above_valence_band_eV": {"HSE06": 5.12, "PBE0": 5.52, "r2SCAN": 4.2, "r2SCAN_in_the_large_cell": 4.21}, "below_conduction_band_in_HSE06_eV": 2.66}], "levels_of_metastable_charges_between": [{"transition": "(+1/0)", "above_valence_band_eV": {"HSE06": 5.57, "PBE0": 5.96, "r2SCAN": 4.54, "r2SCAN_in_the_large_cell": 4.53}, "below_conduction_band_in_HSE06_eV": 2.21}, {"transition": "(0/-1)", "above_valence_band_eV": {"HSE06": 4.68, "PBE0": 5.08, "r2SCAN": 3.87, "r2SCAN_in_the_large_cell": 3.89}, "below_conduction_band_in_HSE06_eV": 3.11}]}}, "states": [{"method": "HSE06", "charge": 2, "stable_for_fermi_levels_eV": [0.0, 0.4], "net_spin_μB": 1, "structure": "One Mg lies between the sites, with 6 O at 2.03 to 2.33 Å and 1 H at 2.49 Å. One H lies between the sites, with 1 O at 0.98 Å. A 4-fold site of Si is empty, 1.80 Å from the Mg and 1.38 Å from the H. Those two atoms are 2.49 Å apart. Of the host's other atoms, these have drawn together: O–O from 2.65 to 1.45 Å. Its largest moments, in μB, are 0.85 on O.", "energy_eV": {"HSE06": -1300.888}, "of_which_Kumagai_Oba_correction_eV": 1.391, "nearest_atoms": ["Mg -1.29 -0.17 0.44", "H 1.18 -0.02 0.19", "O 0.72 -0.56 0.86", "O 0.80 1.24 -1.00", "O -0.48 1.57 -0.40", "O -1.01 -1.14 -1.32", "O -1.87 -1.64 1.73", "O -1.84 1.66 1.78"], "next_state_found": {"method": "HSE06", "higher_by_eV": {"HSE06": 0.1}, "net_spin_μB": 1, "structure": "One Mg lies between the sites, with 6 O at 2.04 to 2.41 Å and 1 H at 2.49 Å. One H lies between the sites, with 1 O at 0.98 Å. A 4-fold site of Si is empty, 1.78 Å from the Mg and 1.26 Å from the H. Those two atoms are 2.49 Å apart. Of the host's other atoms, these have drawn together: O–O from 2.65 to 1.45 Å. Its largest moments, in μB, are 0.88 on O."}}, {"method": "HSE06", "charge": 1, "stable_for_fermi_levels_eV": [0.4, 1.56], "net_spin_μB": 0, "structure": "One O lies between the sites, with 1 O at 1.45 Å, 1 Si at 1.72 Å and 1 H at 1.77 Å. One Mg lies between the sites, with 5 O at 1.82 to 2.48 Å. One H lies between the sites, with 1 O at 0.97 Å. A 4-fold site of Si is empty, 1.41 Å from the O, 1.61 Å from the Mg and 1.45 Å from the H. A 2-fold site of O is empty, 1.06 Å from the O, 3.20 Å from the Mg and 2.18 Å from the H. The two empty sites are 1.62 Å apart.", "energy_eV": {"HSE06": -1300.49}, "of_which_Kumagai_Oba_correction_eV": 0.358, "nearest_atoms": ["O 0.46 0.92 -0.32", "Mg -1.58 -0.67 0.84", "H 0.84 -0.42 0.78", "O 0.38 -0.94 1.46", "O -0.86 1.20 0.22", "Si 0.95 1.99 -1.58", "O -1.41 -1.53 -0.76", "O -2.29 -2.01 2.29"], "next_state_found": {"method": "HSE06", "higher_by_eV": {"HSE06": 0.15}, "net_spin_μB": 0, "structure": "One Mg lies between the sites, with 5 O at 1.82 to 2.44 Å. One H lies between the sites, with 1 O at 0.98 Å. A 4-fold site of Si is empty, 1.61 Å from the Mg and 1.37 Å from the H. Those two atoms are 2.42 Å apart. Of the host's other atoms, these have drawn together: O–O from 2.65 to 1.45 Å."}}, {"method": "HSE06", "charge": 0, "stable_for_fermi_levels_eV": [1.56, 1.93], "net_spin_μB": 1, "structure": "One Mg lies 0.32 Å from a 4-fold site of Si, with 4 O at 1.80 to 1.99 Å. One H lies between the sites, with 1 O at 0.97 Å. Those two atoms are 2.50 Å apart. Its largest moments, in μB, are 0.48 on O and 0.47 on O.", "energy_eV": {"HSE06": -1298.927}, "of_which_Kumagai_Oba_correction_eV": 0, "nearest_atoms": ["Mg -1.14 0.05 0.50", "H 1.14 -0.05 -0.50", "O 0.35 0.46 -0.74", "O -2.06 1.49 1.08", "O -1.96 -1.55 -0.02", "O -0.04 -0.96 1.64", "O 2.98 -1.14 -0.19", "Si 0.68 1.97 -1.33"], "next_state_found": {"method": "HSE06", "higher_by_eV": {"HSE06": 0.09}, "net_spin_μB": 1, "structure": "One Mg lies 0.39 Å from a 4-fold site of Si, with 4 O at 1.81 to 1.98 Å. One H lies between the sites, with 1 O at 0.97 Å. Those two atoms are 2.58 Å apart. Its largest moments, in μB, are 0.65 on O and 0.30 on O."}}, {"method": "HSE06", "charge": -1, "stable_for_fermi_levels_eV": [1.93, 7.56], "net_spin_μB": 0, "structure": "One Mg lies 0.38 Å from a 4-fold site of Si, with 4 O at 1.84 to 2.08 Å and 1 H at 2.24 Å. One H lies between the sites, with 1 O at 0.98 Å. Those two atoms are 2.24 Å apart.", "energy_eV": {"HSE06": -1296.993}, "of_which_Kumagai_Oba_correction_eV": 0.341, "nearest_atoms": ["Mg -1.07 -0.13 0.30", "H 1.07 0.13 -0.30", "O 0.46 0.48 -0.97", "O -2.06 -1.46 -0.49", "O -1.93 1.43 0.76", "O 0.39 -0.65 1.39", "Si 0.83 1.93 -1.63"], "next_state_found": {"method": "HSE06", "higher_by_eV": {"HSE06": 0.2}, "net_spin_μB": 0, "structure": "One Mg lies on a 4-fold site of Si, with 4 O at 1.84 to 2.02 Å. One H lies between the sites, with 1 O at 0.97 Å. Those two atoms are 2.42 Å apart."}}, {"method": "HSE06", "charge": -2, "stable_for_fermi_levels_eV": null, "net_spin_μB": 1, "structure": "One Mg lies on a 4-fold site of Si, with 4 O at 1.88 to 1.90 Å and 1 H at 2.44 Å. One H lies between the sites, with 5 O at 2.14 to 2.56 Å and 1 Mg at 2.44 Å. Those two atoms are 2.44 Å apart. Its largest moments, in μB, are 0.81 on H.", "energy_eV": {"HSE06": -1288.043}, "of_which_Kumagai_Oba_correction_eV": 1.417}, {"method": "HSE06", "charge": -3, "stable_for_fermi_levels_eV": [7.56, 7.78], "net_spin_μB": 0, "structure": "One O lies between the sites, with 2 Si at 1.68 to 1.82 Å and 1 Mg at 2.08 Å. One Mg lies 0.33 Å from a 4-fold site of Si, with 4 O at 1.89 to 2.08 Å and 1 H at 2.08 Å. One H lies between the sites, with 1 Si at 1.53 Å. A 2-fold site of O is empty, 1.38 Å from the O, 1.44 Å from the Mg and 1.01 Å from the H.", "energy_eV": {"HSE06": -1281.868}, "of_which_Kumagai_Oba_correction_eV": 3.017, "nearest_atoms": ["O -0.60 -0.32 1.09", "Mg -0.77 0.52 -0.81", "H 1.10 -0.28 -0.37", "Si 0.74 -1.28 0.73", "Si -1.33 -1.49 2.27", "O -1.90 -0.77 -1.60", "O -1.83 2.06 -0.44", "O 0.30 1.20 -2.29"], "next_state_found": {"method": "HSE06", "higher_by_eV": {"HSE06": 0.26}, "net_spin_μB": 0, "structure": "One O lies between the sites, with 2 Si at 1.68 to 1.83 Å and 1 Mg at 2.35 Å. One Mg lies 0.36 Å from a 4-fold site of Si, with 1 H at 1.84 Å and 4 O at 1.89 to 2.35 Å. One H lies between the sites, with 1 Si at 1.53 Å and 1 Mg at 1.84 Å. A 2-fold site of O is empty, 1.35 Å from the O, 1.27 Å from the Mg and 1.17 Å from the H."}}], "search": {"charges_tried": [-5, -4, -3, -2, -1, 0, 1, 2, 3], "r2SCAN_relaxations_in_the_small_cell": 601, "r2SCAN_relaxations_in_the_main_cell": 66, "HSE06_relaxations": 29}, "host_crystal": {"lattice": "relaxed in r²SCAN", "primitive_cell_Å": ["4.9208 0.0000 0.0000", "-2.4604 4.2615 0.0000", "0.0000 0.0000 5.4165"], "atoms_Å": ["Si 2.3079 0.0000 3.6110", "Si -1.1539 1.9987 1.8055", "Si 1.3064 2.2628 0.0000", "O -1.0889 3.1153 2.9720", "O 0.3069 1.7608 1.1665", "O 0.7820 3.6469 4.7775", "O 3.2424 0.6146 2.4444", "O 1.3715 1.1462 4.2499", "O 2.7673 2.5007 0.6389"], "static_permittivity_in_r2SCAN_xx_yy_zz": [4.4, 4.4, 4.6], "supercells": {"small": {"atoms": 72, "nearest_image_Å": 10.1}, "main": {"atoms": 144, "nearest_image_Å": 13, "matrix": [[-2, 1, 0], [-2, -3, 0], [2, 1, 2]], "k_point": [0.23, -0.23, -0.25]}, "large": {"atoms": 288, "nearest_image_Å": 16.9}}}, "notes_on_the_results": {"notes_with_values_in_HSE06_unless_they_name_another_method": ["Mg_Si–H_i(+2) has more bonds between the host's anions than at -1, so its further holes may be held by the rearranged host as much as by the defect.", "Mg_Si–H_i(+1) has more of the host's atoms off their sites than at -1, so its further carriers may be held by the rearranged host as much as by the defect.", "Mg_Si–H_i(-3) was, in r²SCAN, 0.15 eV lower with its parts further apart, which isn't counted.", "Mg_Si–H_i(-3) has more of the host's atoms off their sites than at -1, so its further carriers may be held by the rearranged host as much as by the defect.", "Mg_Si–H_i(-3) has a charge correction of 3.0 eV, so its energy is less sure.", "Mg_Si–H_i(-3) fits a point charge poorly, so its correction may be off by 0.2 eV, by a rough estimate.", "Mg_Si–H_i(+3) has a state in which atoms of the host have joined or left their sites to take the further holes, which isn't counted. It would lie under the less positive charges for a Fermi level below 0.63 eV.", "Mg_Si(+1) has more of the host's atoms off their sites than at -2, so its further carriers may be held by the rearranged host as much as by the defect.", "Mg_Si(+1) wasn't searched in full, and its shape wasn't carried to further charges or to pairs, so a pair's binding against it may be too weak.", "Mg_Si(0) has more of the host's atoms off their sites than at -2, so its further carriers may be held by the rearranged host as much as by the defect.", "Mg_Si(+2) has a state in which atoms of the host have joined or left their sites to take the further holes, which isn't counted. It would lie under the less positive charges for a Fermi level below 1.37 eV."]}, "run_times": ["search of many r²SCAN relaxations, four at a time, in the small cell, 13 runs (72 to 73 atoms): 680 to 1,422 s each on 16 vCPUs (AMD EPYC).", "r²SCAN relaxation, in the main cell, 67 runs: 29 to 328 s each on 8 vCPUs (AMD EPYC, Intel Xeon).", "HSE06 band edges, in the primitive cell (9 atoms): 14 s on 32 vCPUs (AMD EPYC).", "r²SCAN band edges, in the primitive cell, 2 runs (9 atoms): 5 to 16 s each on 32 vCPUs (AMD EPYC).", "HSE06 relaxation, in the main cell, 30 runs: 5 to 19 s each on one H100.", "r²SCAN relaxation, in the large cell: 27 s on 32 vCPUs (AMD EPYC).", "r²SCAN relaxation, in the large cell, 5 runs: 7 to 10 s each on one H100.", "PBE0 relaxation, in the main cell, 6 runs: 5 to 15 s each on one H100.", "PBE0 band edges, in the primitive cell (9 atoms): 12 s on 32 vCPUs (AMD EPYC)."]}